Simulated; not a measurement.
{"material": "amorphous SiO₂/largely crystalline HfO₂ with an oxide layer of 50% Bi and 50% Zr", "family": "dipole layers between amorphous silica and largely crystalline hafnia", "design": {"dopant": "Bi", "codopant": "Zr", "share": 50}, "added_cations_1e14_per_cm2": {"Bi": 3.63, "Zr": 3.63}, "method": "Learned potentials made this structure. NEP89 quenched the two films, and PET-MAD relaxed them, and then, with every mass set to 25 u, melted the middle of the stack at 5000 K, held it at 3200 K for 4.5 ps, cooled it to 1400 K in 9 ps and then to 100 K, and relaxed it. r²SCAN at 500 eV (PAW, Γ point, dipole correction) then relaxed it for up to 12 steps, towards 0.12 eV/Å. Atoms tagged 0 stayed where the potentials put them, and those tagged 2 moved as one body. The undoped stacks' and crystalline oxides' values were calculated beforehand in the DFT code, with the same PAW files. A threshold shift is the vacuum step of a blank, which is the same stack with a layer of HfO₂, less this stack's.", "check_against_measurements": "This method missed its check: for six elements, differences between mean shifts were 0.32 V off, where 0.25 was allowed and predicting no change gives 0.44. That supports a large change's direction, and not its size. The other quantities are unchecked. No measured shift was compared for Bi. No measured shift was compared for Zr.", "limits": "There is no silicon channel, gate metal or fixed charge, and the layer was put at the interface by hand. The potentials have no explicit long-range electrostatics. PET-MAD's energies favour large dipoles more than r²SCAN's do, so it probably exaggerates differences between layers. The slab's free faces can set its gap. The melt's height is fixed by an assumed volume for each oxide, which the added thickness mostly repeats.", "note": "This is one small glass. Its step scatters from glass to glass by 0.6 to 1.2 V, depending on the layer, so only the mean of many is a prediction. A state's shares are as the DFT code divides it among the atoms, and another division would give other shares.", "zero_of_the_shifts": "The blank only adds HfO₂ to HfO₂, which should shift nothing, yet its vacuum step lies 0.26 ± 0.05 V from that of the stack with no layer, for an unknown cause. So the zero of these shifts is unsure by about that much, and those from the blank were mostly more negative than the measured ones.", "threshold_shift_of_all_cells_V": {"mean": -0.333, "standard_error": 0.068, "cells": 127, "mean_from_the_stack_with_no_layer": -0.069}, "r2SCAN": {"vacuum_step_hafnia_less_silica_eV": -1.318, "slab_gap_eV": 4.076, "highest_filled_state_shares": {"Si": 0.01, "O": 0.91, "Hf": 0.04, "Zr": 0.0, "Bi": 0.05}, "lowest_empty_state_shares": {"Si": 0.01, "O": 0.44, "Hf": 0.08, "Zr": 0.06, "Bi": 0.41}, "threshold_shift_V": -0.078, "largest_force_left_eV_per_angstrom": 0.1, "dopants": {"Bi": {"effective_coordination_number": 3.29, "oxygen_bond_angstrom": 2.158, "share_of_its_oxygens_on_Si": 0.17, "share_of_its_oxygens_on_Hf": 0.75}, "Zr": {"effective_coordination_number": 5.11, "oxygen_bond_angstrom": 2.055, "share_of_its_oxygens_on_Si": 0.22, "share_of_its_oxygens_on_Hf": 0.72}}, "Si_O_Si_bridges": 44, "oxygens_on_one_Si": 8, "O_O_bonds": 0}, "structure_from_the_learned_potentials": {"cell_angstrom": [10.5, 10.5, 29.0], "elements": "Si O O Si O O O O O O O O O O Si O O O O Si O Si O Si O O O Si O O Si O Si Si O O O O O Si O O Si Si Si Si Si O O O O O O Si Si O O O Si Si Si Si O O O O O O Si Si O O O O Hf O O Hf Hf O O Hf O O O O O Hf Hf O O Hf Hf O O Hf O O O O O Hf O O O Hf Hf Hf O O Hf O O O Hf O O O O O O O O Hf O Hf Hf Hf Hf O O O O O O O O Hf Hf Hf Hf O O O O Zr Bi O Bi Bi O Zr O O O Bi O Zr O O O O O Zr O O", "tags": "1001111100110100100000001010110110011001000101000001100100111100111110012212212222211111122211212111212122211212122211221122112121112212122211111111111111111111111111", "positions_angstrom": [[5.182, 5.097, 9.628], [6.033, 1.217, 6.137], [3.886, 8.082, 8.453], [2.914, 4.843, 11.379], [0.007, 2.768, 11.087], [1.119, 10.212, 14.413], [10.235, 0.641, 9.466], [6.09, 3.835, 9.983], [4.447, 2.524, 7.863], [1.002, 2.716, 5.1], [2.447, 3.43, 11.95], [6.252, 1.431, 14.521], [8.086, 0.843, 7.823], [1.521, 7.931, 9.632], [3.244, 1.565, 8.393], [6.092, 9.52, 7.669], [1.722, 5.917, 11.322], [9.304, 9.105, 7.872], [6.905, 5.936, 5.865], [1.547, 9.244, 5.704], [5.449, 5.414, 8.116], [9.769, 4.477, 8.333], [0.288, 3.91, 7.232], [2.596, 6.413, 5.827], [6.782, 10.325, 12.406], [10.462, 9.365, 5.425], [8.026, 9.75, 10.03], [6.982, 0.121, 6.839], [4.043, 5.496, 12.377], [3.621, 4.745, 9.92], [2.14, 1.703, 5.715], [8.23, 3.882, 11.303], [4.716, 6.901, 11.798], [4.805, 9.402, 8.64], [7.857, 9.764, 5.771], [8.601, 3.31, 8.824], [3.416, 7.864, 11.481], [8.753, 5.523, 7.642], [1.642, 5.239, 5.229], [2.842, 1.875, 11.542], [5.622, 3.816, 5.964], [9.032, 7.354, 5.808], [8.516, 5.862, 6.078], [6.969, 0.075, 14.032], [4.952, 2.414, 6.313], [0.093, 1.165, 10.979], [9.152, 8.893, 6.236], [4.192, 6.049, 5.807], [2.104, 0.169, 5.163], [2.278, 7.878, 5.122], [9.487, 4.816, 5.217], [3.082, 1.945, 9.931], [1.582, 0.834, 11.568], [5.515, 5.344, 6.48], [2.284, 7.912, 8.204], [5.428, 9.806, 10.133], [2.138, 6.531, 7.382], [2.01, 1.713, 7.351], [8.946, 10.359, 8.837], [1.817, 7.534, 11.179], [9.823, 4.23, 11.235], [7.528, 3.103, 10.048], [3.814, 0.082, 8.231], [1.738, 9.137, 7.307], [10.263, 4.976, 9.804], [9.598, 0.39, 11.954], [5.531, 6.445, 10.472], [1.17, 7.468, 15.02], [6.79, 10.495, 10.789], [0.465, 4.179, 5.642], [3.65, 2.209, 5.365], [5.699, 7.556, 12.841], [7.323, 10.051, 23.834], [2.076, 3.04, 23.851], [6.805, 8.442, 19.608], [2.076, 10.044, 23.839], [4.519, 6.537, 23.9], [3.038, 8.447, 19.831], [5.948, 3.04, 22.359], [9.763, 3.044, 23.897], [7.323, 3.047, 23.827], [0.703, 10.045, 22.367], [9.765, 6.547, 23.891], [8.542, 0.118, 14.451], [8.633, 3.196, 20.158], [4.8, 8.532, 18.767], [6.002, 2.896, 20.222], [2.97, 4.701, 19.714], [6.666, 4.738, 19.465], [2.075, 6.547, 23.849], [4.519, 3.034, 23.895], [0.705, 3.046, 22.376], [10.31, 8.255, 19.396], [0.963, 9.809, 20.224], [10.088, 4.794, 22.082], [4.99, 5.131, 16.436], [2.112, 8.292, 21.887], [3.398, 0.03, 19.85], [0.086, 5.382, 15.868], [9.932, 7.289, 17.632], [7.36, 8.294, 21.882], [6.714, 7.167, 14.49], [10.086, 8.296, 22.076], [1.728, 8.088, 18.379], [2.115, 4.797, 21.894], [8.618, 8.295, 23.464], [3.367, 1.287, 23.472], [8.28, 1.192, 19.959], [6.893, 4.84, 17.396], [7.361, 4.802, 21.878], [1.677, 1.264, 19.598], [4.518, 10.037, 23.898], [7.163, 8.686, 17.724], [9.764, 10.045, 23.89], [8.614, 1.295, 23.461], [7.358, 1.295, 21.876], [10.096, 1.166, 18.98], [8.696, 9.41, 19.787], [10.087, 1.298, 22.077], [4.832, 1.288, 22.076], [6.229, 10.336, 20.222], [0.228, 6.542, 20.332], [4.837, 4.791, 22.085], [3.367, 8.287, 23.473], [1.816, 1.31, 17.606], [5.399, 9.097, 16.867], [8.615, 4.794, 23.464], [10.062, 4.555, 19.702], [5.949, 10.04, 22.365], [8.307, 6.063, 15.152], [8.469, 5.77, 19.178], [0.855, 8.194, 12.3], [2.111, 1.299, 21.888], [4.835, 8.288, 22.082], [3.344, 2.596, 19.586], [7.325, 6.546, 23.843], [10.101, 5.066, 12.587], [0.706, 6.545, 22.373], [5.954, 6.541, 22.37], [3.37, 4.788, 23.478], [1.434, 6.53, 16.95], [3.197, 5.966, 16.455], [4.692, 4.748, 18.604], [0.923, 3.123, 20.296], [3.987, 1.497, 12.588], [4.897, 1.308, 19.37], [9.38, 1.826, 17.121], [1.429, 5.078, 18.513], [2.618, 8.783, 14.181], [3.215, 1.184, 16.082], [3.334, 6.554, 20.231], [9.968, 9.663, 13.423], [7.561, 1.48, 18.165], [3.487, 9.444, 16.024], [5.549, 7.209, 16.152], [5.296, 3.096, 13.658], [4.865, 0.707, 17.432], [10.1, 6.364, 14.104], [6.34, 9.312, 14.9], [5.886, 5.303, 14.593], [4.4, 3.327, 15.589], [7.077, 1.579, 10.425], [6.196, 6.561, 20.237], [8.814, 5.622, 17.062], [9.612, 3.844, 17.762], [8.852, 7.928, 13.665]]}, "structure_after_r2SCAN": {"cell_angstrom": [10.5, 10.5, 29.0], "elements": "Si O O Si O O O O O O O O O O Si O O O O Si O Si O Si O O O Si O O Si O Si Si O O O O O Si O O Si Si Si Si Si O O O O O O Si Si O O O Si Si Si Si O O O O O O Si Si O O O O Hf O O Hf Hf O O Hf O O O O O Hf Hf O O Hf Hf O O Hf O O O O O Hf O O O Hf Hf Hf O O Hf O O O Hf O O O O O O O O Hf O Hf Hf Hf Hf O O O O O O O O Hf Hf Hf Hf O O O O Zr Bi O Bi Bi O Zr O O O Bi O Zr O O O O O Zr O O", "tags": "1001111100110100100000001010110110011001000101000001100100111100111110012212212222211111122211212111212122211212122211221122112121112212122211111111111111111111111111", "positions_angstrom": [[5.192, 5.024, 9.612], [6.033, 1.217, 6.137], [3.886, 8.082, 8.453], [2.927, 4.765, 11.379], [0.019, 2.678, 11.05], [1.219, 10.043, 14.41], [10.259, 0.586, 9.448], [6.096, 3.751, 9.933], [4.447, 2.524, 7.863], [1.002, 2.716, 5.1], [2.454, 3.359, 11.964], [6.321, 1.282, 14.45], [8.086, 0.843, 7.823], [1.51, 7.895, 9.622], [3.244, 1.565, 8.393], [6.092, 9.52, 7.669], [1.74, 5.841, 11.298], [9.304, 9.105, 7.872], [6.905, 5.936, 5.865], [1.547, 9.244, 5.704], [5.449, 5.414, 8.116], [9.769, 4.477, 8.333], [0.288, 3.91, 7.232], [2.596, 6.413, 5.827], [6.871, 10.214, 12.37], [10.462, 9.365, 5.425], [8.034, 9.7, 9.995], [6.982, 0.121, 6.839], [4.046, 5.426, 12.379], [3.638, 4.669, 9.923], [2.14, 1.703, 5.715], [8.236, 3.81, 11.282], [4.741, 6.811, 11.783], [4.805, 9.402, 8.64], [7.857, 9.764, 5.771], [8.608, 3.29, 8.798], [3.449, 7.772, 11.419], [8.753, 5.523, 7.642], [1.642, 5.239, 5.229], [2.857, 1.815, 11.526], [5.622, 3.816, 5.964], [9.032, 7.354, 5.808], [8.516, 5.862, 6.078], [7.088, -0.052, 13.989], [4.952, 2.414, 6.313], [0.12, 1.078, 10.967], [9.152, 8.893, 6.236], [4.192, 6.049, 5.807], [2.104, 0.169, 5.163], [2.278, 7.878, 5.122], [9.487, 4.816, 5.217], [3.042, 1.94, 9.917], [1.611, 0.757, 11.561], [5.515, 5.344, 6.48], [2.284, 7.912, 8.204], [5.432, 9.78, 10.135], [2.138, 6.531, 7.382], [2.01, 1.713, 7.351], [8.949, 10.35, 8.826], [1.85, 7.451, 11.14], [9.833, 4.13, 11.196], [7.539, 3.046, 10.016], [3.814, 0.082, 8.231], [1.738, 9.137, 7.307], [10.273, 4.929, 9.804], [9.638, 0.289, 11.936], [5.577, 6.339, 10.483], [1.334, 7.273, 14.944], [6.814, 10.437, 10.768], [0.465, 4.179, 5.642], [3.65, 2.209, 5.365], [5.708, 7.484, 12.824], [7.61, 9.653, 23.623], [2.362, 2.642, 23.64], [7.066, 8.058, 19.402], [2.363, 9.647, 23.628], [4.806, 6.139, 23.689], [3.299, 8.065, 19.646], [6.235, 2.642, 22.149], [10.05, 2.646, 23.686], [7.61, 2.649, 23.616], [0.99, 9.647, 22.156], [10.052, 6.149, 23.68], [8.656, 0.032, 14.431], [8.951, 2.764, 19.97], [5.059, 8.171, 18.606], [6.298, 2.522, 20.009], [3.204, 4.32, 19.512], [6.899, 4.374, 19.24], [2.362, 6.149, 23.639], [4.806, 2.637, 23.684], [0.992, 2.648, 22.165], [10.582, 7.867, 19.232], [1.246, 9.422, 20.032], [10.375, 4.397, 21.871], [5.215, 4.898, 16.257], [2.399, 7.895, 21.676], [3.665, -0.348, 19.635], [0.288, 5.093, 15.666], [10.161, 6.929, 17.479], [7.647, 7.896, 21.671], [6.893, 6.985, 14.345], [10.373, 7.898, 21.865], [1.98, 7.711, 18.207], [2.402, 4.399, 21.683], [8.905, 7.897, 23.253], [3.654, 0.89, 23.262], [8.577, 0.784, 19.734], [7.118, 4.541, 17.183], [7.648, 4.405, 21.667], [1.958, 0.888, 19.398], [4.805, 9.639, 23.687], [7.4, 8.363, 17.526], [10.052, 9.647, 23.679], [8.902, 0.897, 23.25], [7.645, 0.898, 21.665], [10.399, 0.746, 18.779], [8.962, 9.012, 19.594], [10.374, 0.9, 21.866], [5.119, 0.89, 21.865], [6.504, 9.95, 20.019], [0.503, 6.135, 20.129], [5.124, 4.393, 21.874], [3.654, 7.889, 23.262], [2.103, 1.068, 17.416], [5.617, 8.835, 16.738], [8.902, 4.397, 23.254], [10.317, 4.146, 19.484], [6.236, 9.643, 22.154], [8.5, 5.901, 15.046], [8.72, 5.363, 18.992], [0.903, 8.104, 12.269], [2.398, 0.902, 21.677], [5.122, 7.891, 21.871], [3.634, 2.228, 19.427], [7.612, 6.148, 23.632], [10.16, 4.926, 12.544], [0.993, 6.148, 22.162], [6.241, 6.143, 22.159], [3.657, 4.39, 23.267], [1.655, 6.187, 16.782], [3.43, 5.739, 16.243], [4.923, 4.388, 18.386], [1.22, 2.749, 20.084], [4.051, 1.417, 12.5], [5.171, 0.949, 19.223], [9.717, 1.434, 16.901], [1.688, 4.696, 18.287], [2.738, 8.626, 14.121], [3.513, 0.967, 15.91], [3.592, 6.164, 20.022], [10.072, 9.548, 13.387], [7.878, 1.084, 17.94], [3.682, 9.199, 15.932], [5.747, 6.966, 15.985], [5.467, 2.954, 13.487], [5.14, 0.44, 17.268], [10.25, 6.23, 14.019], [6.509, 9.147, 14.816], [6.128, 5.09, 14.386], [4.543, 3.169, 15.384], [7.099, 1.525, 10.422], [6.452, 6.172, 20.028], [9.041, 5.278, 16.885], [9.841, 3.471, 17.537], [8.964, 7.817, 13.606]]}, "run_times": ["melt and quench of 2 cells with the learned potential PET-MAD, 64 runs (166 atoms): 2,964 to 5,564 s each on 4 vCPUs (AMD EPYC).", "r²SCAN relaxation, 128 runs (166 atoms): 110 to 725 s each on 16 vCPUs (AMD EPYC, Intel Xeon).", "HSE06 single point, 4 runs (166 atoms): 494 to 808 s each on 16 vCPUs (AMD EPYC, Intel Xeon)."]}